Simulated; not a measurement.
{"formula": "Hf3VMn8", "space_group": "P3m1", "property": "magnetic moments under pressure", "method": {"name": "r²SCAN, from cells of slightly less and more volume with the shape and atoms relaxed, at 0 K", "program": "dft", "known_error": "In our tests of r²SCAN on three strongly magnetic metals, the net moment's fall with pressure was within 12% of the measured one in two of them, but three times too small in YFe₂, and in 29 crystals whose d ln m/d ln V was 1 or more, another meta-GGA found no magnetic order in half, and typically differed by a factor of two in the rest."}, "notes": ["r²SCAN can give V, Cr or Mn moments that are too large, or that the real metal lacks, and may then make it far too soft. In one test, on ten metals in which a third or more of the atoms were of those elements and had at least 1 μB, three bulk moduli were 24 to 43% below the measured ones, and the rest within 18%.", "The values leave out spin–orbit coupling.", "The remaining notes are on the crystal's structure and ground state.", "r²SCAN can give a metal moments that are too large, or that the real one lacks, and can choose the wrong order.", "r²SCAN's large moments on Mn made several metals' volumes over 5% too large in our tests."], "caution": "The crystal's structure or ground state is in some doubt; see the notes after the results.", "values": {"log_moment_slope_with_log_volume": 1.42, "hydrostatic_bulk_modulus_GPa": 87.8}, "structure": {"cell": {"a": 5.116, "c": 8.171}, "sites": [["Hf", "1a", 0, 0, 0], ["Hf", "1a", 0, 0, 0.3682], ["Hf", "1b", "1/3", "2/3", 0.5137], ["V", "1b", "1/3", "2/3", 0.8719], ["Mn", "1c", "2/3", "1/3", 0.4379], ["Mn", "1c", "2/3", "1/3", 0.9365], ["Mn", "3d", 0.4952, 0.5048, 0.1848], ["Mn", "3d", 0.8376, 0.1624, 0.6899]], "relaxed_in": "r²SCAN", "starting_structure": "a calculated one, made by putting other elements into a structure from the Materials Project or the Crystallography Open Database and relaxing it with the learned potential PET-OMat"}, "ground_state": {"method": "r²SCAN", "program": "dft", "energy_above_hull_meV_per_atom": 49, "magnetic_order": "antiferromagnetic"}, "notes_on_the_results": {"notes": ["With 2% less and more volume (steps of 0.02 in ln V), and the shape and atoms relaxed, in the same magnetic order, the pressure changes by +1.82 and −1.69 GPa, which is a bulk modulus of 87.8 GPa. Each 1% of volume changes a by 0.33% and c by 0.34%.", "The integral of the spin density's size, which is 2.52 μB per atom, changes by −2.91% when squeezed and by +2.77% when stretched, so d ln m/d ln V is 1.42.", "The remaining notes are on the crystal's structure and ground state.", "In its magnetic order, a distortion strains the crystal by up to 1.2% and shifts atoms by up to 0.08 Å, which is averaged out in the structure that is given."]}, "run_times": {"this_property": ["r²SCAN relaxation in a fixed cell, 7 runs (24 atoms, 240 k-points, spin-polarised): from 6.5 min (3 steps) to 11 min (5 steps) on 16 vCPUs (Intel Xeon), summing to 59 min."]}}